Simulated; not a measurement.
{"formula": "Fe2(O2)F5", "space_group": "Imma", "property": "band gap", "method": {"name": "HSE06, without phonons or spin–orbit coupling", "program": "dft", "known_error": "In our tests on 44 magnetic insulators of 3d metals, HSE06 missed the measured gap, mostly an edge of absorption, by 0.7 eV on average, and was usually too wide."}, "notes": ["HSE06's band edges were sought on its k-mesh, at points where the ground state's bands lie at or near their edges, and where its own levels pointed to a narrower gap. So a place that symmetry doesn't fix is usually taken from those bands, and is only rough.", "HSE06 can hold up moments and open a false gap in a compound that is really a metal, as many with one d electron or a mixed valence are.", "Coordinates of k are in the reciprocal axes of the conventional cell.", "The remaining notes are on the crystal's structure and ground state.", "r²SCAN+U can choose the wrong magnetic order, or give one to a crystal that really has none."], "caution": "The crystal's structure or ground state is in some doubt; see the notes after the results.", "values": {"band_gap_eV": 0.85, "gap_type": "direct", "valence_top_at": "near k = (0, 0, 0.5)", "conduction_bottom_at": "near k = (0, 0, 0.5)", "least_direct_gap_eV": 0.85, "sizes_of_the_largest_moments_within_atomic_spheres_μB": {"Fe": 4.13, "O": 0.51, "F": 0.15}}, "structure": {"cell": {"a": 7.536, "b": 11.192, "c": 5.508}, "sites": [["Fe", "4a", 0, 0, 0], ["Fe", "4c", 0.25, 0.25, 0.25], ["O", "8h", 0, 0.0345, 0.5872], ["F", "4e", 0, 0.25, 0.3627], ["F", "16j", 0.1804, 0.1254, 0.0262]], "relaxed_in": "r²SCAN+U (U = 2.5 eV on Fe)", "starting_structure": "a calculated one from the Alexandria database"}, "ground_state": {"method": "r²SCAN+U", "program": "dft", "energy_above_hull_meV_per_atom": 147, "band_gap_eV": 0.5, "magnetic_order": "ferrimagnetic"}, "notes_on_the_results": {"notes": ["Both edges belong to the minority spin.", "The remaining notes are on the crystal's structure and ground state.", "The crystal holds O₂ or O₃ units that are hardly reduced. They gain from oxygen's fitted energy without having reacted, so it looks more stable than it is."]}, "run_times": {"this_property": ["HSE06 single point with band energies (18 atoms, 45 k-points, bands at 6 k-points, spin-polarised): 58 s on 16 vCPUs (AMD EPYC).", "PBEsol+U single point (18 atoms, 16 k-points, spin-polarised): 11 s on 4 vCPUs (AMD EPYC).", "HSE06 single point (18 atoms, 45 k-points, spin-polarised): 51 s on 16 vCPUs (AMD EPYC).", "Together these used 30 vCPU-minutes."]}}